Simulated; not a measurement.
{"material": "amorphous Ta₁O₁.₈₂N₀.₄₅ on 4H-SiC", "family": "amorphous insulators on GaN and silicon carbide", "design": {"channel": "4H-SiC", "host": "Ta", "guest": null, "share": 0.2, "nitrogen": 0.2}, "what": "one cell of amorphous Ta₁O₁.₈₂N₀.₄₅", "formula": "Ta30N14O54", "method": "Quenched from the melt with the learned potential PET-MAD, which also gave the vibrations, and relaxed with its cell in r²SCAN (our DFT code). The gap with vibrations is from one snapshot, so its difference from the gap at rest is noisy. A gap is at Γ. It passes over one filled level for every 20 anions, and up to as many empty ones that are spread over fewer than ten atoms. The optical permittivity is from r²SCAN in VASP.", "check_against_measurements": {"summary": "Barriers for holes were compared with 18 photoemission values from three groups, mostly of simple oxides on GaN. A change of insulator within one group's values was 0.63 eV off, against 1.03 eV for predicting no change, but among the metal oxides alone it was hardly better than predicting no change. Barriers for electrons failed the same check (1.6 eV off, no better than no change), and oxynitrides, the interface's own dipole and the other properties are unchecked.", "properties": {"barrier for holes": {"bar": "missed, with an error in a change of 0.63 eV, where 0.5 was allowed and predicting no change gives 1.03", "least_change_taken_as_resolved": "0.65 eV"}}, "failed": {"barrier for electrons": "an error in a change of 1.63 eV, against a bar of 0.50 and 1.60 for predicting no change"}}, "known_limit": "Against 12 measured cases on GaN and SiC, ten of this method's conduction edges were within about 0.8 eV, as often high as low. MgO's was about 3 eV too low, and that of an oxide of Al and Ti 1.5 eV too high. So a change in the barrier for electrons between insulators was no better than predicting none.", "caveats": ["By our own rule, a cell is partly crystallised if its cations' strongest Bragg peak is over half a perfect crystal's. Glassy ones have 0.15 to 0.4 of it, and some lie between.", "The hybrid's gaps of these glasses can miss those of real films by about 2 eV either way. Silica's is 9.9 eV against a measured 8.9 (Afanas'ev and Stesmans, 2000), and MgO's barriers on GaN are 2.3 eV for holes and 0.1 for electrons, against a measured 1.2 and 2.8 (Supardan and colleagues, 2019)."], "quench_ps": 13.8, "partly_crystallised": false, "density_g_cm3": 7.415, "optical_permittivity_zz": 4.749, "gap_ev": {"r2scan": 3.252, "hse06": 4.107, "dielectric_dependent_pbe0": 4.544, "dielectric_dependent_pbe0_with_vibrations": 4.316}, "cations": {"Ta": {"anions_around": 5.533, "median_bond_angstrom": 1.987}}, "largest_force_left_ev_angstrom": 0.053, "structure_from_learned_potential": {"lattice_angstrom": [[11.397, 0.0, 0.0], [0.0, 11.397, 0.0], [0.0, 0.0, 11.397]], "sites_fractional": [["O", 0.1418, 0.5085, 0.726], ["O", 0.8745, 0.6361, 0.3902], ["O", 0.1618, 0.9697, 0.796], ["N", 0.3576, 0.5046, 0.8989], ["Ta", 0.7907, 0.7689, 0.6272], ["O", 0.3312, 0.3841, 0.662], ["O", 0.6387, 0.4039, 0.0717], ["Ta", 0.3049, 0.89, 0.8196], ["Ta", 0.0909, 0.4985, 0.0688], ["O", 0.9501, 0.0492, 0.8786], ["O", 0.7067, 0.589, 0.8846], ["Ta", 0.5057, 0.9264, 0.5663], ["O", 0.5907, 0.8761, 0.1932], ["O", 0.3794, 0.8925, 0.6655], ["O", 0.4878, 0.5948, 0.0593], ["Ta", 0.7346, 0.5603, 0.4152], ["O", 0.7135, 0.1639, 0.8563], ["O", 0.3526, 0.1312, 0.0635], ["Ta", 0.1768, 0.288, 0.3254], ["O", 0.5514, 0.2963, 0.5966], ["N", 0.796, 0.2453, 0.4785], ["O", 0.963, 0.8238, 0.9565], ["Ta", 0.2332, 0.2399, 0.0277], ["N", 0.2195, 0.6041, 0.0923], ["Ta", 0.1257, 0.0071, 0.2655], ["Ta", 0.4742, 0.6587, 0.4179], ["Ta", 0.4788, 0.4326, 0.0099], ["N", 0.9719, 0.7105, 0.5892], ["Ta", 0.2026, 0.6074, 0.2782], ["O", 0.273, 0.9181, 0.2611], ["O", 0.0843, 0.2978, 0.4603], ["O", 0.8904, 0.8151, 0.2754], ["O", 0.3977, 0.8026, 0.0923], ["Ta", 0.7175, 0.2588, 0.3261], ["Ta", 0.9685, 0.7803, 0.4282], ["Ta", 0.001, 0.5532, 0.6516], ["O", 0.3907, 0.5983, 0.5483], ["N", 0.7541, 0.2088, 0.1698], ["Ta", 0.6416, 0.1902, 0.6905], ["N", 0.4797, 0.8333, 0.4293], ["O", 0.1153, 0.7024, 0.3777], ["Ta", 0.6483, 0.0344, 0.182], ["Ta", 0.4282, 0.8606, 0.2467], ["Ta", 0.2576, 0.4084, 0.8123], ["Ta", 0.0803, 0.9547, 0.9539], ["O", 0.9363, 0.4391, 0.5548], ["O", 0.9625, 0.0979, 0.5081], ["O", 0.802, 0.7159, 0.0638], ["O", 0.3254, 0.2913, 0.4154], ["O", 0.061, 0.1604, 0.2828], ["O", 0.5569, 0.4951, 0.4534], ["N", 0.5831, 0.1204, 0.0451], ["N", 0.0441, 0.9417, 0.1319], ["O", 0.5517, 0.2522, 0.3378], ["O", 0.5536, 0.5052, 0.718], ["Ta", 0.855, 0.6739, 0.9118], ["Ta", 0.8826, 0.1836, 0.824], ["O", 0.5397, 0.3037, 0.9083], ["O", 0.8094, 0.1259, 0.6728], ["Ta", 0.4688, 0.4465, 0.5957], ["O", 0.1305, 0.114, 0.0045], ["N", 0.7361, 0.6046, 0.5905], ["N", 0.3678, 0.6761, 0.2924], ["O", 0.3744, 0.3564, 0.1016], ["O", 0.6348, 0.6682, 0.3465], ["O", 0.2189, 0.4634, 0.343], ["O", 0.4754, 0.0371, 0.2613], ["O", 0.9827, 0.5823, 0.9811], ["O", 0.422, 0.0671, 0.5002], ["O", 0.7386, 0.3442, 0.7274], ["O", 0.7815, 0.9702, 0.0976], ["O", 0.8185, 0.787, 0.7883], ["O", 0.6356, 0.0564, 0.5732], ["N", 0.8948, 0.5533, 0.7769], ["O", 0.1382, 0.3824, 0.9445], ["O", 0.9888, 0.2617, 0.7173], ["Ta", 0.796, 0.0545, 0.4907], ["Ta", 0.9504, 0.2588, 0.5518], ["O", 0.209, 0.8454, 0.9647], ["N", 0.8356, 0.8824, 0.5064], ["O", 0.8609, 0.2848, 0.9558], ["N", 0.3114, 0.252, 0.876], ["Ta", 0.353, 0.6713, 0.0006], ["O", 0.0435, 0.5378, 0.2183], ["Ta", 0.729, 0.5078, 0.7383], ["Ta", 0.4555, 0.1456, 0.9282], ["O", 0.3582, 0.7319, 0.845], ["Ta", 0.889, 0.8525, 0.1202], ["N", 0.7212, 0.0629, 0.3417], ["O", 0.1488, 0.3367, 0.1582], ["O", 0.7533, 0.4241, 0.3225], ["O", 0.2658, 0.1395, 0.2839], ["Ta", 0.4171, 0.1596, 0.3693], ["O", 0.6288, 0.8317, 0.631], ["O", 0.4078, 0.9827, 0.8968], ["O", 0.061, 0.9246, 0.3886], ["Ta", 0.6989, 0.2575, 0.0182], ["O", 0.5135, 0.1202, 0.7616]]}, "structure_after_r2scan": {"lattice_angstrom": [[11.262, -0.191, -0.254], [-0.191, 11.254, 0.004], [-0.254, 0.004, 11.472]], "sites_fractional": [["O", 0.1438, 0.5237, 0.7485], ["O", 0.8694, 0.6408, 0.3911], ["O", 0.1574, 0.9727, 0.8017], ["N", 0.3689, 0.5039, 0.9003], ["Ta", 0.7923, 0.7659, 0.6281], ["O", 0.319, 0.3756, 0.6661], ["O", 0.6552, 0.4131, 0.074], ["Ta", 0.299, 0.8873, 0.8159], ["Ta", 0.0808, 0.4873, 0.0624], ["O", 0.9498, 0.0479, 0.8839], ["O", 0.6889, 0.586, 0.8721], ["Ta", 0.5016, 0.9207, 0.5683], ["O", 0.5883, 0.8793, 0.1953], ["O", 0.3751, 0.8859, 0.666], ["O", 0.487, 0.6027, 0.0715], ["Ta", 0.7222, 0.5654, 0.4075], ["O", 0.7155, 0.1678, 0.8567], ["O", 0.3639, 0.128, 0.065], ["Ta", 0.1868, 0.2936, 0.3296], ["O", 0.5413, 0.278, 0.5784], ["N", 0.818, 0.2482, 0.4785], ["O", 0.9574, 0.8174, 0.96], ["Ta", 0.2449, 0.2378, 0.0379], ["N", 0.2104, 0.5993, 0.0875], ["Ta", 0.1273, 0.0091, 0.2651], ["Ta", 0.4638, 0.653, 0.4108], ["Ta", 0.4908, 0.441, 0.0187], ["N", 0.9765, 0.7169, 0.5905], ["Ta", 0.1895, 0.6078, 0.272], ["O", 0.2747, 0.9271, 0.263], ["O", 0.1074, 0.2965, 0.4705], ["O", 0.8812, 0.8216, 0.2771], ["O", 0.3879, 0.8105, 0.0934], ["Ta", 0.7347, 0.2595, 0.3251], ["Ta", 0.9673, 0.784, 0.4292], ["Ta", 0.0022, 0.5619, 0.6627], ["O", 0.3696, 0.5757, 0.524], ["N", 0.7669, 0.2125, 0.1693], ["Ta", 0.6379, 0.1874, 0.6869], ["N", 0.4715, 0.8298, 0.4296], ["O", 0.1091, 0.7063, 0.369], ["Ta", 0.6539, 0.0384, 0.1839], ["Ta", 0.4276, 0.8637, 0.2486], ["Ta", 0.2588, 0.4087, 0.8163], ["Ta", 0.08, 0.9488, 0.9576], ["O", 0.9582, 0.4431, 0.5592], ["O", 0.9738, 0.0943, 0.5304], ["O", 0.7912, 0.7086, 0.0589], ["O", 0.3489, 0.3067, 0.428], ["O", 0.0673, 0.164, 0.2889], ["O", 0.5484, 0.4921, 0.441], ["N", 0.59, 0.1249, 0.0448], ["N", 0.0421, 0.9334, 0.1348], ["O", 0.5671, 0.2562, 0.3336], ["O", 0.5386, 0.4891, 0.6832], ["Ta", 0.8441, 0.6719, 0.9072], ["Ta", 0.8864, 0.1847, 0.8287], ["O", 0.5459, 0.3094, 0.913], ["O", 0.8063, 0.1254, 0.677], ["Ta", 0.4394, 0.4194, 0.5614], ["O", 0.1373, 0.1063, 0.0197], ["N", 0.7289, 0.6034, 0.58], ["N", 0.3593, 0.678, 0.2824], ["O", 0.3886, 0.3583, 0.1089], ["O", 0.6224, 0.6736, 0.3376], ["O", 0.2212, 0.4673, 0.3443], ["O", 0.4841, 0.0428, 0.2685], ["O", 0.9675, 0.5727, 0.9793], ["O", 0.4173, 0.0602, 0.4976], ["O", 0.7297, 0.3445, 0.7187], ["O", 0.779, 0.9705, 0.0975], ["O", 0.8136, 0.795, 0.7887], ["O", 0.6348, 0.0522, 0.5696], ["N", 0.8797, 0.5623, 0.769], ["O", 0.1433, 0.3762, 0.9469], ["O", 0.9956, 0.2653, 0.7271], ["Ta", 0.8027, 0.0557, 0.5002], ["Ta", 0.972, 0.2607, 0.5583], ["O", 0.2017, 0.8336, 0.9582], ["N", 0.8361, 0.8826, 0.5091], ["O", 0.8712, 0.2911, 0.9579], ["N", 0.3119, 0.249, 0.8836], ["Ta", 0.3484, 0.6729, 0.0047], ["O", 0.0373, 0.5264, 0.2128], ["Ta", 0.7044, 0.5074, 0.7259], ["Ta", 0.4575, 0.1482, 0.9263], ["O", 0.357, 0.7312, 0.8509], ["Ta", 0.8797, 0.8472, 0.1207], ["N", 0.7298, 0.0673, 0.3456], ["O", 0.1558, 0.3343, 0.1602], ["O", 0.7534, 0.4287, 0.3213], ["O", 0.2802, 0.156, 0.2847], ["Ta", 0.4323, 0.1637, 0.3755], ["O", 0.6283, 0.8264, 0.6283], ["O", 0.4057, 0.9818, 0.8961], ["O", 0.0646, 0.9306, 0.3898], ["Ta", 0.7076, 0.2645, 0.0177], ["O", 0.5096, 0.1206, 0.7607]]}, "run_times": ["r²SCAN and HSE06 on the channel's crystal in our DFT code (8 atoms): 8 s on 16 vCPUs (Intel Xeon).", "melt, quench and vibrations of the glass with PET-MAD, 6 runs (98 atoms): 875 to 1,927 s each on 4 vCPUs (AMD EPYC, Intel Xeon).", "r²SCAN relaxation of the glass in our DFT code, 6 runs (98 atoms): 231 to 606 s each on 16 vCPUs (AMD EPYC, Intel Xeon).", "levels of the glass in our DFT code, once with HSE06 and twice with dielectric-dependent PBE0, 6 runs (98 atoms): 158 to 317 s each on 16 vCPUs (AMD EPYC).", "melt and quench of the insulator on the channel with PET-MAD, 10 runs (274 atoms): 662 to 1,821 s each on 16 vCPUs (AMD EPYC, Intel Xeon).", "r²SCAN relaxation of the stack in our DFT code, 10 runs (370 atoms): 206 to 547 s each on 16 vCPUs (AMD EPYC, Intel Xeon)."]}